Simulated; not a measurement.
{"material": "amorphous Al₅₁Si₂₅Zr₂₄ oxide", "nominal_atomic_percent": {"Al": 18.58, "O": 63.57, "Si": 9.11, "Zr": 8.74}, "how_its_cells_were_made": "The learned potential PET-MAD-S 1.6 cooled 6 melts of about 99 atoms (starting temperature 3300 to 4300 K) at 73 to 95 K/ps, with its pressure corrected to DFT's, to 45% of their starting temperature, and then to 300 K in a few ps. VASP, in r²SCAN+rVV10 without spin, then relaxed each glass's atoms and volume at 0 K. Springs kept the hot anions from pairing. So fast a quench leaves more disorder than a real glass has, and the composition may really crystallise or unmix.", "cell": "Number 6 of 6. One cell's values scatter about the glass's.", "atoms_in_the_cell": {"Al": 18, "O": 61, "Si": 9, "Zr": 8}, "structure": {"method": "A learned potential's quench, last relaxed in r²SCAN+rVV10 by our DFT code.", "cubic_cell_side_angstrom": 10.683, "positions_angstrom": {"Al": [[0.12, 7.97, 8.83], [8.39, 0.3, 4.92], [10.45, 9.09, 6.23], [3.07, 4.44, 4.74], [6.13, 2.13, 10.23], [9.01, 2.5, 9.49], [6.05, 9.76, 10.17], [6.69, 8.74, 6.22], [5.43, 10.14, 4.04], [2.81, 1.68, 3.6], [1.02, 2.65, 1.52], [0.96, 6.67, 4.09], [0.73, 0.87, 10.18], [4.8, 4.86, 9.84], [5.04, 7.84, 8.44], [9.41, 4.52, 1.2], [8.0, 9.53, 1.3], [6.58, 3.13, 7.63]], "O": [[6.09, 9.72, 1.27], [9.92, 1.04, 9.24], [5.24, 9.89, 5.84], [9.8, 9.12, 1.62], [9.51, 3.9, 8.44], [8.47, 0.41, 1.96], [6.74, 8.68, 4.32], [6.13, 4.6, 6.73], [5.41, 8.07, 10.15], [4.41, 0.98, 3.82], [3.73, 9.03, 8.39], [9.66, 9.02, 8.01], [10.21, 5.29, 10.62], [5.5, 7.34, 6.73], [9.38, 1.48, 4.02], [4.59, 4.0, 3.79], [1.43, 0.71, 4.11], [7.81, 10.36, 6.46], [5.94, 3.63, 9.25], [0.48, 0.94, 1.25], [8.78, 2.99, 0.4], [7.02, 3.25, 3.77], [8.41, 6.56, 4.13], [9.62, 9.65, 4.61], [5.29, 0.64, 9.65], [3.71, 5.37, 6.07], [1.29, 8.5, 7.53], [0.3, 6.88, 2.42], [2.19, 7.92, 4.26], [5.9, 6.48, 3.13], [0.02, 3.03, 6.23], [7.92, 4.78, 2.0], [8.05, 2.76, 6.66], [6.25, 2.62, 1.23], [1.6, 5.11, 4.25], [2.54, 2.64, 2.24], [1.54, 9.18, 2.11], [10.14, 6.48, 8.29], [7.87, 9.76, 10.18], [3.3, 7.34, 1.75], [7.54, 7.88, 1.93], [10.51, 7.33, 5.47], [9.12, 5.15, 6.12], [4.29, 9.12, 3.08], [6.26, 9.37, 8.17], [1.69, 10.38, 9.4], [4.67, 6.03, 8.52], [8.08, 7.66, 6.47], [0.15, 0.11, 6.57], [6.79, 0.69, 4.22], [5.47, 1.96, 6.83], [7.48, 1.8, 8.97], [2.81, 0.08, 6.98], [2.19, 2.36, 8.0], [1.15, 2.65, 10.35], [2.93, 2.66, 5.14], [10.31, 3.43, 2.26], [3.44, 3.83, 9.97], [0.58, 7.94, 10.5], [5.29, 5.59, 0.67], [1.33, 4.74, 8.74]], "Si": [[2.27, 9.67, 8.08], [10.5, 5.17, 9.07], [2.83, 8.41, 2.89], [2.12, 3.4, 9.2], [9.35, 3.69, 6.7], [5.01, 5.75, 6.86], [9.0, 6.67, 5.65], [7.24, 7.38, 3.44], [0.39, 8.12, 1.4]], "Zr": [[8.29, 2.35, 2.45], [4.8, 0.16, 7.51], [5.53, 2.4, 4.76], [5.98, 4.49, 2.29], [5.23, 7.71, 1.46], [8.44, 10.47, 8.38], [1.38, 1.6, 6.23], [10.51, 10.65, 2.99]]}}, "density": {"method": "The volume that VASP's r²SCAN+rVV10 gave after the learned potential's quench.", "known_error": "It was 4% from the measured density (root mean square) in 45 oxide glasses and dense films.", "g_per_cm3": 3.33}, "thermal_conductivity": {"method": "Calculated by the harmonic theory of Allen and Feldman, in r²SCAN+rVV10 without spin, by our plane-wave PAW DFT code. That relaxed the cell's atoms again at its volume, to 0.003 eV/Å, and found its force constants by perturbation theory, at 500 eV and Γ. They were interpolated to 4×4×4 wavevectors, with the long-ranged forces of the Born charges. A mode's diffusivity sums its couplings to the others by the heat flux, and we gave that sum's delta function a Gaussian's standard deviation of 1.5 meV, which is four spacings of the lower half of the modes. The modes have Bose–Einstein statistics, and the structure is frozen at every temperature. Anharmonicity, the long free paths of sound waves, any electrons' heat and a film's interfaces are left out.", "known_error": "It usually reads low, and it failed its check on films. For about 55 bulk oxide glasses at room temperature, it gave a median 0.8 of the measured value, and 0.65 to 1.1 for eight in ten. About a quarter of those were measured as diffusivities, which we multiplied by our own heat capacities. For 19 oxide and nitride films the median was 0.8 too, but that range was 0.5 to 1.6, and it predicted the changes between one laboratory's films no better than assuming none. In–Zn and In–Ga–Zn oxides read 0.45 to 0.75, and no oxide of Hf or Zr could be checked. Other temperatures are nearly unchecked, and the cold values can be much lower still, as Si₃N₄'s was at 100 K.", "at_300_k_w_per_m_k": 0.923, "along_x_y_and_z_at_300_k_w_per_m_k": [0.928, 0.946, 0.894], "by_temperature_w_per_m_k": {"100 K": 0.417, "150 K": 0.609, "200 K": 0.748, "250 K": 0.849, "300 K": 0.923, "400 K": 1.02, "500 K": 1.07, "600 K": 1.11}}, "dielectric_response": {"method": "Perturbation theory in r²SCAN+rVV10 by our DFT code, on a shifted 2×2×2 mesh, with the ions' part from the harmonic modes at Γ. One soft mode can dominate that part in a cell.", "known_error": "These weren't themselves checked against measurements. In 356 oxide cells both constants were a median 2% above those of a method in VASP, whose static constant erred by about 25% against measured oxides. That one was 1.6 to 1.8 times too high for five of nine films with much La or Zr, and only 0.4 to 0.6 of the four highest measured constants, those of Nb₂O₅, SrTa₂O₆, LaLuO₃ and a bismuth borate.", "electronic_dielectric_constant": 2.94, "static_dielectric_constant": 9.41, "mean_born_charges_e": {"Al": 2.81, "O": -1.9, "Si": 3.26, "Zr": 4.52}}, "run_times": ["r²SCAN+rVV10 relaxation, perturbation theory with a field and Allen–Feldman sums in our DFT code (96 atoms): 417 s on 16 vCPUs (AMD EPYC)."]}